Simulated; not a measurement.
{"formula": "RbTlSrCl6", "space_group": "P-31c", "property": "refractive index and optical absorption", "method": {"name": "r²SCAN+rVV10 by independent particles, moved to HSE06's gap, without excitons, local fields, phonons or spin–orbit coupling", "program": "dft", "known_error": "In our tests on 54 crystals with direct gaps over 1.2 eV, it missed the refractive index measured below the gap by 3% on average, while Abbe numbers were about a quarter too high, and absorption near the edge was often only half the measured."}, "notes": ["If p, d or f levels of Tl form a band edge, spin–orbit coupling mixes them, which can brighten a weak or forbidden transition, though not one that parity forbids.", "The onsets share the error of HSE06's gap. In our tests on 150 semiconductors to which it gave 1 to 4 eV, HSE06 missed the measured gap by 0.3 eV on average, and was up to about 1 eV too narrow in ionic ones.", "The remaining notes are on the crystal's structure and ground state.", "The gap of a halide in r²SCAN+rVV10 is typically 25 to 35% too narrow, by our tests."], "structure": {"cell": {"a": 7.239, "c": 13.217}, "sites": [["Rb", "2b", 0, 0, 0], ["Tl", "2c", "1/3", "2/3", 0.25], ["Sr", "2d", "2/3", "1/3", 0.25], ["Cl", "12i", 0.0296, 0.387, 0.1347]], "relaxed_in": "r²SCAN+rVV10", "starting_structure": "a calculated one from the Alexandria database"}, "values": {"refractive_index_at_long_wavelengths": 1.7, "electronic_permittivity": 2.89, "refractive_index_at_589_nm": 1.74, "refractive_index_at_589_nm_by_polarisation": {"across c": 1.75, "along c": 1.73}, "birefringence_at_long_wavelengths": 0.014, "birefringence_at_589_nm": 0.015, "abbe_number": 23, "onset_of_direct_absorption_at_1_per_μm_eV": 3.96, "onset_above_band_gap_eV": 0.05, "onset_of_direct_absorption_at_10_per_μm_eV": 4.22, "direct_absorption_at_589_nm_per_μm": 0, "efficiency_of_an_ideal_solar_cell_0.5_μm_thick_by_direct_absorption_percent": 0.0}, "ground_state": {"method": "r²SCAN+rVV10", "program": "dft", "energy_above_hull_meV_per_atom": 55, "magnetic_order": "none"}, "notes_on_the_results": {"notes": ["Every transition is moved up by 0.82 eV, which makes the least direct gap 3.91 eV, as in HSE06. That is also its band gap.", "The transition across r²SCAN+rVV10's least direct gap, at Γ, is weak: its Kane energy 2|p|²/m is 0.46 eV, as a mean over polarisations (0.20 across c and 0.98 along c). That is summed over the 5 transitions within about 0.03 eV of the lowest. The first transition at that point whose mean Kane energy is 1 eV or more lies 0.27 eV higher.", "The polarisations' onsets lie close together: their spread, from where one reaches 1 per μm to where all do, is 0.06 eV.", "Up to 11 eV, the mean ε₂, smoothed by 0.1 eV, has peaks of 1.9 at 4.5 eV, 8.2 at 6.0 eV, 6.2 at 9.0 eV and 2.9 at 10.6 eV."]}, "run_times": {"this_property": ["HSE06 single point with band energies (18 atoms, 12 k-points, bands at 3 k-points): 39 s on 16 vCPUs (Intel Xeon).", "r²SCAN+rVV10 single point with independent-particle optics (18 atoms, 48 k-points, 187 bands, k·p interpolation between the k-points): 1.8 min on 4 vCPUs (Intel Xeon).", "r²SCAN+rVV10 single point with independent-particle optics (18 atoms, 48 k-points, 1 k-point for the optics, 52 empty bands): 58 s on 4 vCPUs (Intel Xeon).", "Together these used 21 vCPU-minutes."]}}